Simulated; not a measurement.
{"formula": "TmPtSn", "space_group": "P-62m", "property": "orbital make-up of the electronic states", "method": {"name": "r²SCAN, with Löwdin's projections of the states", "program": "our DFT code", "known_error": "In our tests on 61 crystals, our DFT code and VASP agreed within 0.05 eV on a centre and 1 point on a share nine times in ten, but another choice of orbitals often changes a share by 10 to 60% of itself, and typically moves a centre by 0.1 eV, or by 0.3 for an early metal's d and 0.7 for a metal's p."}, "notes": ["Our DFT code projects the states on free atoms' orbitals, made orthogonal by Löwdin's method, and our own script averages over energy, so counts and shares are approximate.", "A shell's centre is the mean energy of the middle 80% of its filled states, over all its element's atoms, and its marks are the means around their 10% and 90% points. Its count includes its share of the bonds, so a formally empty shell has one too.", "Energies are from the Fermi level, and states are counted down to −12 eV, or −17 for Tm 5d, Sn 5s and Sn 5p. A shell may have gaps between its marks, so its centre is a mean and needn't be a level. Weight in a distant band can pull a mark far out, and the centre too.", "Densities of states are of both spins, and are converged to about 5%, except beside narrow peaks and in dips. Those at the Fermi level are averaged over about 0.1 eV, so beside a steep edge they take in its tail.", "The rest of the states lies in shells that aren't named, such as most elements' outer s, or in no orbital, as between the atoms. Most metals' empty p shells aren't projected on, so their neighbours' counts and shares take in part of that weight.", "The d shell of Tm is wide enough to take in part of the neighbours' states, so its weight in the filled states and at the Fermi level can be too high.", "These states are calculated without spin–orbit coupling, which would split Pt 5d and Sn 5p.", "The remaining notes are on the crystal's structure and ground state.", "Tm is calculated as trivalent, with its 4f electrons held in the core, so their moment and levels are left out. Its PAW file is pslibrary's, regenerated with an added f projector that was set by agreement with VASP.", "The ground state's values with spin–orbit coupling are our DFT code's without it, plus the changes that VASP finds in r²SCAN, since our DFT code can't add it with our PAW files that hold 4f electrons in the core."], "caution": "The crystal's structure or ground state is in some doubt; see the notes after the results.", "structure": {"cell": {"a": 7.425, "c": 3.953}, "sites": [["Tm", "3f", 0.4036, 0, 0], ["Pt", "1a", 0, 0, 0], ["Pt", "2d", "1/3", "2/3", 0.5], ["Sn", "3g", 0.7391, 0, 0.5]], "relaxed_in": "r²SCAN", "starting_structure": "a calculated one from the Materials Project"}, "values": {"filled_shells": {"Tm 5d": {"electrons_per_atom": 2.1, "centre_eV": -2.97, "lower_mark_eV": -7.0, "upper_mark_eV": -0.5}, "Pt 5d": {"electrons_per_atom": 9.0, "centre_eV": -3.84, "lower_mark_eV": -5.1, "upper_mark_eV": -2.4}, "Sn 5s": {"electrons_per_atom": 1.3, "centre_eV": -8.16, "lower_mark_eV": -10.2, "upper_mark_eV": -3.0}, "Sn 5p": {"electrons_per_atom": 2.9, "centre_eV": -3.39, "lower_mark_eV": -6.4, "upper_mark_eV": -0.7}}, "states_at_the_fermi_level_per_eV_per_atom": 0.29, "mean_states_per_eV_per_atom_in_ranges_from_the_fermi_level": {"−1.5 to 0 eV": 0.47, "−0.3 to 0 eV": 0.31, "0 to 0.3 eV": 0.27, "0 to 1.5 eV": 0.38}, "shares_at_the_fermi_level_percent": {"Tm 5d": 39, "Sn 5p": 20, "Pt 5d": 17, "Sn 5s": 3, "the rest": 20}, "states_at_the_fermi_level_per_eV_per_atom_of_its_element": {"Tm 5d": 0.34, "Pt 5d": 0.14, "Sn 5s": 0.026, "Sn 5p": 0.18}}, "ground_state": {"method": "r²SCAN", "program": "our DFT code", "energy_above_hull_meV_per_atom": 0, "magnetic_order_without_4f_moments": "none"}, "notes_on_the_results": {"notes": ["Within 1.5 eV of the Fermi level the density of states, per eV and atom and averaged over about 0.1 eV, is highest (0.67) at the upper end of that range. Within 1.5 eV of the Fermi level it is lowest (0.23) at +0.50 eV.", "The remaining notes are on the crystal's structure and ground state.", "Learned potentials relaxed some other structures of this formula and put them higher, and DFT didn't calculate them, so one may still be lower."]}, "run_times": {"this_property": ["Our DFT code, r²SCAN single point with density of states (9 atoms, 324 k-points, 1,700-point k-mesh for the density of states): 22 s on 16 vCPUs (AMD EPYC)."]}}